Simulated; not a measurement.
{"material": "HfNi₂Ga on 6H-SiC(000-1)", "family": "contacts to silicon carbide", "design": {"semiconductor": "6H-SiC", "face": "(000-1)", "contact": "HfNi2Ga"}, "name": "HfNi₂Ga on 6H-SiC(000-1)", "semiconductor": "6H-SiC", "semiconductor_face": "(000-1)", "contact": "HfNi2Ga", "contact_structure": "relaxed from COD 1523077", "contact_space_group": "Fm-3m", "spin": "none, so any magnetic order is left out", "terminating_element": null, "segregated_element": null, "method": "Periodic cells of alternating semiconductor and contact, each with two interfaces and its own orientation of the contact, which takes the strain. The learned potential PET-MAD chose each cell's endings and arrangement. Our DFT code then relaxed all but the semiconductor's middle in r²SCAN (PAW, 480 eV). A barrier joins r²SCAN's Fermi level to the bulk's HSE06 band edges through the electrostatic potential in that middle, with spin–orbit coupling in the valence edge. It is the named face's, and the interface energy is the mean of that face's and the opposite one's. The interface energy is against the bulk semiconductor and the strained contact, whose strain energy is the learned potential's, at the chemical potentials given, which are in the middle of any range that is left free, and against the pure element for any added atoms. That with no reservoir has each cell at the potentials that favour it least, of those that the two crystals allow. A relaxation has settled once its forces are under 0.12 eV/Å and the next step promises under 0.03 eV, or once they are under 0.35 eV/Å and two steps have gained under 0.03 eV.", "check_against_measurements": {"summary": "This method failed its comparison with measurements on such contacts. Against 8 published barriers of cleanly laid or reacted contacts on bare 6H-SiC, it was 0.39 eV off (root mean square), and 0.18 eV too high on average. Seven more, on oxygen-covered 3C-SiC, were 0.71 eV too low. Over all 15, the difference between two contacts was 0.51 eV off, which is worse than the 0.41 eV of predicting none, and had the right sign in only 12 of 23 pairs that differ by 0.2 eV or more. Most compounds, and interface energies, are unchecked. The calculated gaps are 0.11 to 0.14 eV under the measured ones in Hara's thesis (Kyoto University). So these values are this method's, and aren't known to be a real contact's.", "properties": {}}, "notes": ["with one cell, the barrier is that of the arrangement found, and another search could give a different one", "on this polar face the barrier is rough, as the potential's slope in the semiconductor's middle is followed in a straight line to the face", "every interface is clean and at 0 K; the search lets the outer 3 to 4 Å of each crystal mix, which for a reactive metal can take up most or all of the contact, as that may be only 11 Å thick", "the search is short and can miss the lowest arrangement, and the barriers have no image lowering or band bending", "the k-mesh is shifted to leave out the zone's centre, so states at a band's very edge aren't sampled; a negative barrier means that the Fermi level lies in the band, and its size is rough", "VASP supplied the band edges' small steps from the k-mesh to the true extrema, and the spin–orbit shift", "the search could add or remove outer atoms, so the element that meets the contact needn't be the one that usually ends this face"], "electron_barrier_eV": 1.33, "hole_barrier_eV": 1.58, "hse06_band_gap_eV": 2.91, "interface_energy_J_per_m2": 1.41, "interface_energy_with_no_reservoir_J_per_m2": 2.12, "values_are": "means over the cells", "cells_without_a_result": 0, "barrier_standard_error_eV": 0.27, "barrier_standard_error_is": "from the 0.27 eV by which such a contact's cells usually scatter", "chemical_potentials_against_the_elements_eV": {"Si": -0.36, "C": -0.36, "Hf": -0.74, "Ni": -0.37, "Ga": -0.74}, "cells": [{"contact_face": "(111)", "contact_strains_percent": [-4.5, -4.5], "area_angstrom2": 57.4, "formula": "C63Ga12Hf12Ni27Si71", "electron_barrier_eV": 1.33, "hole_barrier_eV": 1.58, "interface_energy_J_per_m2": 1.41, "rough_electron_barrier_at_the_opposite_face_eV": 0.79, "k_mesh": [4, 4, 1], "largest_force_eV_per_angstrom": 0.109, "relaxation_settled": true, "thickest_mixed_layer_angstrom": 0.4, "contact_atoms": 51, "contact_atoms_over_3.6_angstrom_from_the_semiconductors": 32, "structure_from_the_learned_potential": {"lattice_angstrom": [[6.153, 5.329, 0.0], [-7.692, 2.664, 0.0], [-0.784, 1.25, 37.039]], "species": ["Hf", "Hf", "Hf", "Hf", "Ni", "Ga", "Ga", "Ga", "Ga", "Ni", "Ni", "Ni", "Si", "Ni", "Ni", "Ni", "Si", "Si", "Si", "Si", "Si", "Si", "Si", "C", "C", "C", "C", "C", "C", "C", "Si", "Si", "Si", "Si", "Si", "Si", "Si", "C", "C", "C", "C", "C", "C", "C", "Si", "Si", "Si", "Si", "Si", "Si", "Si", "C", "C", "C", "C", "C", "C", "C", "Si", "Si", "Si", "Si", "Si", "Si", "Si", "C", "C", "C", "C", "C", "C", "C", "Si", "Si", "Si", "Si", "Si", "Si", "Si", "C", "C", "C", "C", "C", "C", "C", "Si", "Si", "Si", "Si", "Si", "Si", "Si", "C", "C", "C", "C", "C", "C", "C", "Si", "Si", "Si", "Si", "Si", "Si", "Si", "C", "C", "C", "C", "C", "C", "C", "Si", "Si", "Si", "Si", "Si", "Si", "Si", "C", "C", "C", "C", "C", "C", "C", "Si", "Si", "Si", "Si", "Si", "Si", "Si", "C", "C", "C", "C", "C", "C", "C", "Si", "Si", "Si", "Si", "Si", "Si", "Si", "Ni", "Ni", "Ni", "Ni", "Hf", "Hf", "Hf", "Hf", "Ni", "Ni", "Ni", "Ni", "Ga", "Ga", "Ga", "Ga", "Ni", "Ni", "Ni", "Ni", "Hf", "Hf", "Hf", "Hf", "Ni", "Ni", "Ni", "Ni", "Ga", "Ga", "Ga", "Ga", "Ni", "Ni", "Ni", "Ni"], "cartesian_positions_angstrom": [[-0.024, 1.743, -14.95], [2.904, 4.635, -14.695], [-0.55, 5.902, -14.698], [-3.898, 2.907, -14.786], [-3.084, 5.351, -14.046], [-1.543, 3.649, -13.285], [2.362, 2.19, -13.28], [5.304, 4.864, -13.226], [1.543, 6.264, -12.812], [-2.324, 1.395, -12.777], [-6.194, 2.655, -12.762], [0.806, 4.025, -12.782], [-0.009, 1.818, -12.398], [3.213, 4.185, -12.07], [-1.072, 5.793, -12.065], [-3.7, 3.38, -12.103], [1.463, 4.448, -10.476], [0.038, 7.168, -10.468], [-3.043, 1.717, -10.48], [-4.664, 4.432, -10.39], [-1.507, 4.404, -10.382], [4.632, 4.486, -10.38], [-0.0, 1.78, -10.17], [-1.525, 6.232, -9.844], [-3.073, 3.536, -9.849], [3.055, 3.559, -9.848], [1.539, 6.221, -9.806], [-6.146, 3.556, -9.679], [-1.542, 0.883, -9.681], [-0.005, 3.562, -9.676], [1.539, 6.219, -7.904], [-3.082, 3.545, -7.904], [-1.526, 6.218, -7.901], [3.07, 3.564, -7.904], [-6.142, 3.546, -7.818], [-1.55, 0.884, -7.819], [0.002, 3.568, -7.816], [-3.077, 5.33, -7.3], [-4.599, 2.657, -7.251], [3.061, 5.322, -7.251], [0.001, 5.349, -7.25], [-1.548, 2.672, -7.241], [1.549, 2.67, -7.24], [-1.539, 7.983, -7.24], [-4.605, 2.661, -5.35], [-3.076, 5.33, -5.37], [-1.542, 2.67, -5.344], [0.001, 5.34, -5.35], [-0.001, -0.006, -5.343], [1.546, 2.667, -5.343], [3.07, 5.325, -5.351], [-6.15, 3.55, -4.725], [3.083, 3.551, -4.723], [-3.077, 3.559, -4.723], [-1.542, 6.214, -4.723], [-1.542, 0.888, -4.725], [0.002, 3.556, -4.725], [1.539, 6.218, -4.719], [-6.153, 3.553, -2.831], [3.077, 3.553, -2.831], [-3.077, 3.553, -2.831], [-1.538, 6.217, -2.831], [-1.538, 0.888, -2.831], [0.0, 3.553, -2.831], [1.538, 6.217, -2.831], [0.0, 1.776, -2.204], [1.538, 4.441, -2.204], [-4.615, 4.441, -2.204], [4.615, 4.441, -2.204], [-3.077, 1.776, -2.204], [-1.538, 4.441, -2.204], [0.0, 7.105, -2.204], [0.0, 1.776, -0.317], [1.538, 4.441, -0.317], [-4.615, 4.441, -0.317], [4.615, 4.441, -0.317], [-3.077, 1.776, -0.317], [-1.538, 4.441, -0.317], [0.0, 7.105, -0.317], [-4.615, 2.664, 0.307], [-3.077, 5.329, 0.307], [-1.538, 2.664, 0.307], [0.0, 5.329, 0.307], [0.0, 0.0, 0.307], [1.538, 2.664, 0.307], [3.077, 5.329, 0.307], [-4.615, 2.664, 2.2], [-3.077, 5.329, 2.2], [-1.538, 2.664, 2.2], [0.0, 5.329, 2.2], [0.0, 0.0, 2.2], [1.538, 2.664, 2.2], [3.077, 5.329, 2.2], [0.0, 1.776, 2.831], [1.538, 4.441, 2.831], [-4.615, 4.441, 2.831], [4.615, 4.441, 2.831], [-3.077, 1.776, 2.831], [-1.538, 4.441, 2.831], [0.0, 7.105, 2.831], [-0.001, 1.778, 4.719], [1.538, 4.437, 4.72], [-4.615, 4.439, 4.718], [4.618, 4.437, 4.719], [-3.08, 1.772, 4.719], [-1.54, 4.44, 4.72], [0.001, 7.104, 4.72], [-6.155, 3.554, 5.347], [3.08, 3.549, 5.348], [-3.08, 3.548, 5.347], [-1.532, 6.215, 5.351], [-1.539, 0.886, 5.338], [-0.004, 3.556, 5.351], [1.534, 6.209, 5.351], [-1.539, 0.884, 7.219], [-3.081, 3.539, 7.235], [-6.161, 3.557, 7.235], [3.087, 3.551, 7.237], [1.532, 6.2, 7.242], [-0.009, 3.562, 7.241], [-1.523, 6.215, 7.241], [1.528, 2.684, 7.852], [-4.632, 2.642, 7.853], [-3.051, 5.32, 7.854], [-1.541, 2.652, 7.853], [3.085, 5.328, 7.855], [-0.007, 0.002, 7.854], [0.0, 5.326, 7.923], [-4.648, 2.617, 9.741], [1.517, 2.708, 9.739], [-3.02, 5.317, 9.742], [-1.571, 2.643, 9.74], [3.108, 5.305, 9.745], [0.001, 0.032, 9.742], [0.002, 5.323, 9.862], [3.134, 3.528, 10.298], [-6.168, 3.606, 10.306], [-3.122, 3.506, 10.308], [-1.538, 0.885, 10.39], [1.596, 6.141, 10.458], [-0.091, 3.533, 10.454], [-1.5, 6.299, 10.456], [-3.569, 3.466, 12.138], [-5.984, 4.004, 12.136], [3.376, 3.152, 12.121], [-1.525, 0.904, 12.31], [-1.378, 6.72, 12.4], [-0.515, 3.419, 12.397], [1.902, 5.849, 12.406], [1.549, 3.552, 13.3], [-5.384, 2.24, 13.319], [-2.318, 4.878, 13.296], [-4.603, 4.471, 14.386], [3.982, 4.348, 14.377], [-2.861, 2.434, 14.479], [0.46, 1.311, 14.483], [-0.008, 5.302, 14.462], [-5.354, 2.298, 15.779], [1.583, 3.459, 15.77], [-2.4, 4.835, 15.768], [-1.535, 0.892, 16.047], [-0.776, 3.09, 16.606], [2.284, 5.786, 16.48], [-1.505, 7.106, 16.479], [-4.645, 4.361, 16.786], [-0.015, 5.285, 17.005], [3.834, 3.951, 16.966], [-3.05, 2.642, 17.437], [0.733, 1.333, 17.447], [-2.28, 5.004, 18.411], [1.594, 3.662, 18.414], [-5.447, 2.025, 18.405], [-1.622, 0.651, 18.535], [2.296, 5.711, 19.819], [-1.566, 7.054, 19.813], [-0.796, 3.026, 19.341], [-4.633, 4.378, 19.468], [-0.041, 5.21, 20.349], [3.808, 3.879, 20.451], [-3.064, 2.64, 20.206], [0.752, 1.322, 20.206], [-2.355, 4.847, 21.134], [1.56, 3.476, 21.138], [-5.4, 2.169, 20.901], [-1.598, 0.745, 21.19]]}, "structure_relaxed_in_r2scan": {"lattice_angstrom": [[6.153, 5.329, 0.0], [-7.692, 2.664, 0.0], [-0.77, 1.263, 37.032]], "species": ["Hf", "Hf", "Hf", "Hf", "Ni", "Ga", "Ga", "Ga", "Ga", "Ni", "Ni", "Ni", "Si", "Ni", "Ni", "Ni", "Si", "Si", "Si", "Si", "Si", "Si", "Si", "C", "C", "C", "C", "C", "C", "C", "Si", "Si", "Si", "Si", "Si", "Si", "Si", "C", "C", "C", "C", "C", "C", "C", "Si", "Si", "Si", "Si", "Si", "Si", "Si", "C", "C", "C", "C", "C", "C", "C", "Si", "Si", "Si", "Si", "Si", "Si", "Si", "C", "C", "C", "C", "C", "C", "C", "Si", "Si", "Si", "Si", "Si", "Si", "Si", "C", "C", "C", "C", "C", "C", "C", "Si", "Si", "Si", "Si", "Si", "Si", "Si", "C", "C", "C", "C", "C", "C", "C", "Si", "Si", "Si", "Si", "Si", "Si", "Si", "C", "C", "C", "C", "C", "C", "C", "Si", "Si", "Si", "Si", "Si", "Si", "Si", "C", "C", "C", "C", "C", "C", "C", "Si", "Si", "Si", "Si", "Si", "Si", "Si", "C", "C", "C", "C", "C", "C", "C", "Si", "Si", "Si", "Si", "Si", "Si", "Si", "Ni", "Ni", "Ni", "Ni", "Hf", "Hf", "Hf", "Hf", "Ni", "Ni", "Ni", "Ni", "Ga", "Ga", "Ga", "Ga", "Ni", "Ni", "Ni", "Ni", "Hf", "Hf", "Hf", "Hf", "Ni", "Ni", "Ni", "Ni", "Ga", "Ga", "Ga", "Ga", "Ni", "Ni", "Ni", "Ni"], "cartesian_positions_angstrom": [[-0.018, 1.743, -14.984], [2.878, 4.636, -14.688], [-0.523, 5.88, -14.681], [-3.915, 2.881, -14.785], [-3.082, 5.337, -14.134], [-1.544, 3.643, -13.276], [2.37, 2.188, -13.28], [5.303, 4.851, -13.23], [1.549, 6.266, -12.834], [-2.331, 1.394, -12.76], [-6.195, 2.63, -12.764], [0.827, 4.027, -12.777], [-0.005, 1.8, -12.426], [3.231, 4.18, -12.066], [-1.084, 5.77, -12.066], [-3.718, 3.374, -12.112], [1.453, 4.448, -10.496], [0.041, 7.181, -10.492], [-3.035, 1.711, -10.494], [-4.659, 4.431, -10.39], [-1.508, 4.409, -10.371], [4.632, 4.488, -10.374], [0.002, 1.781, -10.207], [-1.523, 6.237, -9.829], [-3.07, 3.534, -9.833], [3.054, 3.559, -9.839], [1.538, 6.221, -9.804], [-6.145, 3.565, -9.678], [-1.534, 0.882, -9.676], [-0.009, 3.559, -9.675], [1.539, 6.22, -7.909], [-3.082, 3.543, -7.904], [-1.524, 6.22, -7.903], [3.069, 3.566, -7.907], [-6.143, 3.549, -7.826], [-1.547, 0.886, -7.825], [0.001, 3.566, -7.824], [-3.077, 5.332, -7.294], [-4.603, 2.657, -7.244], [3.063, 5.325, -7.245], [0.002, 5.346, -7.243], [-1.548, 2.672, -7.232], [1.549, 2.672, -7.233], [-1.538, 7.984, -7.232], [-4.607, 2.661, -5.352], [-3.077, 5.33, -5.372], [-1.544, 2.669, -5.345], [-0.0, 5.339, -5.352], [-0.0, -0.006, -5.345], [1.545, 2.668, -5.345], [3.069, 5.324, -5.353], [-6.151, 3.551, -4.721], [3.082, 3.552, -4.72], [-3.078, 3.559, -4.72], [-1.542, 6.214, -4.72], [-1.541, 0.888, -4.722], [0.001, 3.556, -4.722], [1.539, 6.218, -4.716], [-6.153, 3.553, -2.831], [3.077, 3.553, -2.831], [-3.077, 3.553, -2.831], [-1.538, 6.217, -2.831], [-1.538, 0.888, -2.831], [0.0, 3.553, -2.831], [1.538, 6.217, -2.831], [0.0, 1.776, -2.204], [1.538, 4.441, -2.204], [-4.615, 4.441, -2.204], [4.615, 4.441, -2.204], [-3.077, 1.776, -2.204], [-1.538, 4.441, -2.204], [0.0, 7.105, -2.204], [0.0, 1.776, -0.317], [1.538, 4.441, -0.317], [-4.615, 4.441, -0.317], [4.615, 4.441, -0.317], [-3.077, 1.776, -0.317], [-1.538, 4.441, -0.317], [0.0, 7.105, -0.317], [-4.615, 2.664, 0.307], [-3.077, 5.329, 0.307], [-1.538, 2.664, 0.307], [0.0, 5.329, 0.307], [0.0, 0.0, 0.307], [1.538, 2.664, 0.307], [3.077, 5.329, 0.307], [-4.615, 2.664, 2.2], [-3.077, 5.329, 2.2], [-1.538, 2.664, 2.2], [0.0, 5.329, 2.2], [0.0, 0.0, 2.2], [1.538, 2.664, 2.2], [3.077, 5.329, 2.2], [0.0, 1.776, 2.831], [1.538, 4.441, 2.831], [-4.615, 4.441, 2.831], [4.615, 4.441, 2.831], [-3.077, 1.776, 2.831], [-1.538, 4.441, 2.831], [0.0, 7.105, 2.831], [-0.001, 1.779, 4.722], [1.538, 4.438, 4.723], [-4.616, 4.44, 4.722], [4.618, 4.438, 4.723], [-3.08, 1.772, 4.722], [-1.54, 4.441, 4.723], [0.001, 7.104, 4.723], [-6.154, 3.554, 5.345], [3.08, 3.55, 5.346], [-3.08, 3.548, 5.345], [-1.532, 6.216, 5.35], [-1.539, 0.887, 5.337], [-0.004, 3.557, 5.349], [1.535, 6.209, 5.35], [-1.539, 0.885, 7.223], [-3.079, 3.539, 7.238], [-6.163, 3.556, 7.238], [3.086, 3.554, 7.239], [1.533, 6.201, 7.245], [-0.01, 3.561, 7.244], [-1.524, 6.216, 7.245], [1.529, 2.684, 7.845], [-4.632, 2.643, 7.848], [-3.052, 5.32, 7.848], [-1.543, 2.652, 7.851], [3.087, 5.329, 7.853], [-0.008, 0.005, 7.853], [-0.0, 5.326, 7.918], [-4.642, 2.62, 9.741], [1.514, 2.7, 9.736], [-3.029, 5.32, 9.741], [-1.573, 2.64, 9.744], [3.111, 5.305, 9.749], [-0.001, 0.034, 9.748], [0.002, 5.325, 9.864], [3.126, 3.528, 10.301], [-6.167, 3.603, 10.311], [-3.119, 3.508, 10.314], [-1.538, 0.886, 10.4], [1.601, 6.142, 10.46], [-0.094, 3.531, 10.454], [-1.504, 6.302, 10.46], [-3.577, 3.486, 12.144], [-5.951, 3.995, 12.141], [3.356, 3.128, 12.118], [-1.536, 0.908, 12.334], [-1.369, 6.7, 12.393], [-0.507, 3.432, 12.387], [1.881, 5.838, 12.397], [1.539, 3.52, 13.301], [-5.373, 2.236, 13.318], [-2.339, 4.889, 13.297], [-4.614, 4.478, 14.42], [3.968, 4.331, 14.357], [-2.886, 2.465, 14.511], [0.477, 1.315, 14.501], [-0.014, 5.297, 14.456], [-5.361, 2.292, 15.779], [1.578, 3.476, 15.774], [-2.392, 4.834, 15.779], [-1.547, 0.886, 16.018], [-0.776, 3.097, 16.617], [2.271, 5.772, 16.474], [-1.506, 7.091, 16.483], [-4.64, 4.378, 16.812], [-0.014, 5.282, 17.069], [3.849, 3.975, 16.948], [-3.052, 2.627, 17.344], [0.726, 1.327, 17.344], [-2.314, 5.005, 18.414], [1.62, 3.64, 18.414], [-5.436, 2.063, 18.388], [-1.606, 0.659, 18.528], [2.301, 5.728, 19.803], [-1.552, 7.056, 19.816], [-0.771, 3.04, 19.354], [-4.626, 4.374, 19.551], [-0.034, 5.211, 20.288], [3.816, 3.892, 20.391], [-3.036, 2.646, 20.173], [0.748, 1.329, 20.176], [-2.351, 4.876, 21.167], [1.584, 3.504, 21.144], [-5.392, 2.168, 20.868], [-1.608, 0.733, 21.22]]}}], "notes_on_the_results": {"notes": ["the search could add or remove atoms at the chemical potentials given, as if from a reservoir, and the interface energy includes what that gained; had the two crystals been their only source, with pure elements left over, the same cells would give 2.12 J/m², or less if those elements reacted in turn"]}, "run_times": ["structure search with the learned potential PET-MAD (185 atoms): 810 s on 16 vCPUs (AMD EPYC).", "r²SCAN relaxation in our DFT code (185 atoms): 105 s on 16 vCPUs (AMD EPYC).", "r²SCAN single point in our DFT code (185 atoms): 1,230 s on 16 vCPUs (AMD EPYC)."]}